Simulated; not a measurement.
{"defect": "a vacancy of O", "place": "9.9 Å from the electrode's outer plane at interface 2, in the monoclinic HfO₂", "stack": "monoclinic HfO₂(010) between TiN(001) electrodes", "series": ["A vacancy of O (3-fold in the interior), in a stack of monoclinic HfO₂(010) between TiN(001) electrodes, by its depth", "A vacancy of O in the middle of the oxide, for monoclinic HfO₂ between electrodes, by the electrode"], "model": "The clean cell has 288 atoms and an area of 107 Å², with sides of 10.6 and 10.7 Å. It repeats the electrode and the oxide with no vacuum, so it's a shorted capacitor with two interfaces, whose outer planes of metal are 21.5 Å apart. The electrode is 5 atomic planes of rock-salt TiN(001). It's strained by +2.5% and −3.0% in the plane, to fit the oxide, which has r²SCAN's lattice. The oxide has its exact formula, with no further oxygen for the electrode. From interface 1 to 2, its planes of 8 cations have 12, 12, 16, 16, 16, 16, 13 and 11 O atoms before, between and after them. The electrode has drawn O outwards, so that the oxide's outer layers are rebuilt and have O vacancies of their own. The learned potential PET-MAD annealed its faces from 2200 K, with springs that kept the electrode whole and the layers from mixing. r²SCAN took the lowest of 3 such stacks, tried 14 local disturbances on it (none of the last round lowered it by over 0.06 eV), and relaxed its atoms and period. It is one model, and a real interface has many structures. ", "method": "Plane-wave PAW DFT, with waves that fade out about a cutoff of 510 eV and end at 561, a shifted 2×2×1 k-mesh and 0.2 eV of Gaussian smearing, extrapolated to none. The meta-GGA r²SCAN and the screened hybrid HSE06 each relaxed all the atoms, and the meta-GGA LAK is a single point on r²SCAN's structures. Each functional's last run had a search for lower electronic states, and a free spin unless a note says otherwise. A hybrid gives the oxide the widest gap of these, and is the least suited to the metal. The learned potential PET-MAD relaxed 9 starts at this site. r²SCAN relaxed 2 of the resulting forms and the unrelaxed site, and then the lowest with its ions moved as for a higher and a lower charge. HSE06 began from r²SCAN's lowest, from any near rival of another charge, from the unrelaxed site, and with those moves if a level lay near the Fermi level. Before r²SCAN's lowest form was chosen, another learned potential relaxed 64 distortions of the best so far, which gave no new form to try. The lattice is the clean stack's. Every formation energy includes r²SCAN's step to a 4×4×1 mesh, which is −0.00 eV. The oxide's band edges are its bulk's in the same functional, lined up by the potential at its inner atoms. The cell is neutral, so any charge on the defect comes from the electrodes, whose Fermi level sets it. Every value is for this cell's 9.4 × 10¹³ defects per cm², with no correction to a lone defect. Inside the oxide that density favours smaller charges, lowers a positive defect's levels and raises a negative one's. No value has vibrations or temperature.", "known_errors": "Against 10 measured barriers for electrons, in stacks with stoichiometric interfaces, HSE06 was 1.34 eV off on average (42% of their size), mostly too low. That failed our check, as it did no better between like cases than predicting no change. Against 8 measured barriers for electrons, in stacks with oxidised interfaces, HSE06 was 0.80 eV off on average (25% of their size), mostly too low. That failed our check, as it did no better between like cases than predicting no change. A defect's shift of the barrier had the measured sign in 9 of 9 cases in HSE06, as a median over sites, though 7 of those medians were under 0.1 eV. No formation energy or size of a shift was checked. Where this model's barriers differ from a real gate's, a defect inside the oxide can take another charge there, and its energy differs by about its charge times that. In r²SCAN, doubling the cell's area (at one k-point) lowered the formation energies of charged defects inside the oxide by 0.07 to 0.21 eV in HfO₂ (four cases, averaging 3.5% of their mean size) and by 0.4 to 0.5 eV in SiO₂ (three, 23%). It moved two in amorphous Al₂O₃ by −0.1 and +0.7 eV, the second of which had rebuilt the small cell's glass, and two at an interface by up to 0.06 eV. A harder search, from other random starts, agreed within 0.02 eV in 22 of 23 sampled cases, and lowered one O vacancy in a glass by 1.4 eV (23%). Both used only PET-MAD. Further starts from another learned potential lowered 5 of 50 cases by over 0.1 eV, by a median of 0.4 eV (19%) and up to 4.8, and the method says whether this case had those. No search annealed, so a lower form can still be missed, above all in a glass.", "notes": ["The clean oxide has filled states of its own in its gap, 0.6 eV under the Fermi level in r²SCAN."], "conventions": "A formation energy exchanges atoms with O₂ molecules. Edges and peaks count from the Fermi level, and the near atoms' places from the defect, with z rising through the oxide from interface 1 to 2. The barrier runs from the Fermi level to the oxide's conduction edge, and HSE06's is for its own relaxed stack. The bands' shift fades towards a far electrode because the two are shorted. A peak is one in the density of Kohn–Sham states on the oxide's atoms near the defect, between −5 and +2.8 eV, and isn't a charge transition level. An orbital of both spins that lay wholly on those atoms would count as two states. The defect's charge state counts from the clean site, and is inferred from the count of electrons, the spin and the electrode's gain of Bader electrons, where those agree. Other charge states are given if they were found within 0.7 eV in r²SCAN, or 0.35 in HSE06. The electrode's gain is a tenth to four fifths of the charge, since the oxide's polarisation offsets part of it, and its outer layer can take part. The energy of moving this site's O atom elsewhere is the vacancy's formation energy plus that of the O in its new place, in a separate cell with r²SCAN's structure, so the two don't interact. A negative scavenging energy means that the electrode's interior would take it. An O that is added at the interface often takes another's site and pushes that one along it or into the oxide, so its energy depends on this model's structure.", "the_site_in_the_clean_stack_in_r²SCAN": [{"atom": "O212", "bonds_angstrom": ["Hf 2.02", "Hf 2.04", "Hf 2.14"], "bader_charge": -1.34}], "formation_energy_eV": {"HSE06": 6.52, "LAK": 6.7, "r²SCAN": 6.8}, "inferred_charge_state": {"HSE06": "0", "LAK": "0", "r²SCAN": "0"}, "scavenging_energies_eV": {"on an inner site of the electrode's N, which is pushed towards the interface or into it": {"HSE06": 6.88, "LAK": 6.96, "r²SCAN": 6.89}, "in a vacancy of N that the electrode already has": {"HSE06": 2.51, "LAK": 2.26, "r²SCAN": 2.23}}, "agreement_of_the_functionals": {"formation_energy": "the same sign in all, with a spread of 0.28 eV, or 4% of its mean size"}, "relaxed_structure": {"HSE06": {"bonds_angstrom": {"Hf228": {"O236": 2.02, "O224": 2.11, "O240": 2.15, "O218": 2.2, "O213": 2.2, "O243": 2.32, "Hf204": 3.71}, "Hf204": {"O188": 2.04, "O200": 2.1, "O216": 2.13, "O190": 2.17, "O220": 2.21, "O194": 2.31, "Hf228": 3.71}, "Hf208": {"O200": 2.02, "O223": 2.04, "O218": 2.12, "O196": 2.14, "O192": 2.25, "O214": 2.27}}, "distances_across_the_vacancy_angstrom": {"Hf204–Hf208": {"now": 3.28, "clean": 3.31}, "Hf228–Hf208": {"now": 3.32, "clean": 3.41}, "Hf228–Hf204": {"now": 3.71, "clean": 3.86}}, "largest_move_of_a_host_atom_angstrom": {"within 5 Å": 0.11, "beyond": 0.05}, "near_atoms_angstrom": {"Hf228": [0.85, -0.95, 1.43], "Hf204": [0.01, 1.69, -1.04], "Hf208": [-1.75, -1.05, -0.63], "O218": [-0.52, -2.37, 0.47], "O200": [-1.69, 0.66, -1.72], "O224": [2.57, 0.04, 0.75], "O188": [0.97, 0.67, -2.52], "O223": [-2.64, -0.01, 0.88], "O236": [0.91, 0.73, 2.56], "O192": [-0.36, -1.93, -2.16], "O216": [1.3, 2.61, 0.38], "O220": [-1.34, 2.59, 0.47], "O213": [2.11, -2.4, 0.37], "O240": [-0.39, -1.84, 2.95], "Hf202": [0.87, -3.32, -1.07], "Hf231": [-2.57, 1.7, 2.03], "O195": [2.31, -1.93, -2.14], "O190": [-1.2, 3.07, -2.19], "O214": [-3.19, -2.45, 0.42], "O194": [1.46, 3.11, -2.13], "O196": [-3.02, -1.94, -2.11], "O243": [2.29, -1.9, 2.98]}}, "r²SCAN": {"bonds_angstrom": {"Hf228": {"O236": 2.02, "O224": 2.11, "O240": 2.14, "O218": 2.19, "O213": 2.2, "O243": 2.31, "Hf204": 3.71}, "Hf204": {"O188": 2.04, "O200": 2.1, "O216": 2.12, "O190": 2.17, "O220": 2.21, "O194": 2.31, "Hf228": 3.71}, "Hf208": {"O200": 2.02, "O223": 2.04, "O218": 2.12, "O196": 2.14, "O192": 2.24, "O214": 2.27}}, "distances_across_the_vacancy_angstrom": {"Hf204–Hf208": {"now": 3.28, "clean": 3.32}, "Hf228–Hf208": {"now": 3.31, "clean": 3.4}, "Hf228–Hf204": {"now": 3.71, "clean": 3.86}}, "largest_move_of_a_host_atom_angstrom": {"within 5 Å": 0.12, "beyond": 0.06}}}, "electrons": {"HSE06": {"oxide_edges_nearest_the_defect_in_the_clean_stack_eV": {"valence": -4.62}, "those_edges_as_the_layer_of_defects_shifts_them_eV": {"valence": -4.63, "conduction": 1.05}, "peaks_that_it_adds_in_that_gap": [{"eV": -1.44, "state": "filled", "states_on_the_near_atoms": 1.8, "mostly_on": ["Hf228", "Hf204", "Hf208"]}], "bader_electrons_gained_by_the_electrode": 0.0, "bader_charges": {"Hf228": 2.23, "Hf204": 2.4, "Hf208": 2.42}, "their_changes_from_the_clean_stack": {"Hf228": -0.54, "Hf204": -0.38, "Hf208": -0.35}, "spin_on_the_near_atoms_muB": 0.0, "shift_of_the_oxide's_bands_eV_by_distance_from_that_interface": {"4 Å": -0.01, "7 Å": -0.01, "11 Å": -0.01, "14 Å": -0.01, "17 Å": -0.01}}, "LAK": {"oxide_edges_nearest_the_defect_in_the_clean_stack_eV": {"valence": -3.94}, "those_edges_as_the_layer_of_defects_shifts_them_eV": {"valence": -3.95}, "peaks_that_it_adds_in_that_gap": [{"eV": -1.2, "state": "filled", "states_on_the_near_atoms": 1.8, "mostly_on": ["Hf228", "Hf204", "Hf208"]}], "bader_electrons_gained_by_the_electrode": -0.01, "bader_charges": {"Hf228": 2.19, "Hf204": 2.39, "Hf208": 2.45}, "their_changes_from_the_clean_stack": {"Hf228": -0.58, "Hf204": -0.39, "Hf208": -0.33}, "spin_on_the_near_atoms_muB": 0.0, "shift_of_the_oxide's_bands_eV_by_distance_from_that_interface": {"4 Å": 0.0, "7 Å": 0.0, "11 Å": -0.01, "14 Å": 0.0, "17 Å": -0.01}}, "r²SCAN": {"oxide_edges_nearest_the_defect_in_the_clean_stack_eV": {"valence": -3.8}, "those_edges_as_the_layer_of_defects_shifts_them_eV": {"valence": -3.8}, "peaks_that_it_adds_in_that_gap": [{"eV": -1.02, "state": "filled", "states_on_the_near_atoms": 1.8, "mostly_on": ["Hf228", "Hf204", "Hf208"]}], "bader_electrons_gained_by_the_electrode": 0.01, "bader_charges": {"Hf228": 2.2, "Hf204": 2.34, "Hf208": 2.38}, "their_changes_from_the_clean_stack": {"Hf228": -0.52, "Hf204": -0.38, "Hf208": -0.35}, "spin_on_the_near_atoms_muB": 0.0, "shift_of_the_oxide's_bands_eV_by_distance_from_that_interface": {"4 Å": 0.0, "7 Å": 0.0, "11 Å": -0.01, "14 Å": 0.0, "17 Å": -0.01}}}, "run_times": ["search of the defect's forms with the learned potential PET-MAD, 5 runs (287 to 289 atoms): 107 to 526 s each on 16 vCPUs (AMD EPYC).", "relaxation with r²SCAN, 15 runs (287 to 289 atoms): 193 to 706 s each on 16 vCPUs (AMD EPYC).", "single point with r²SCAN, 12 runs (287 to 289 atoms): 289 to 1,365 s each on 32 vCPUs (AMD EPYC).", "relaxation with r²SCAN, 5 runs (287 atoms): 695 to 1,647 s each on 32 vCPUs (AMD EPYC).", "relaxations with a learned potential, and not DFT, 5 runs (287 to 289 atoms): 9 to 18 s each on one shared H100.", "single point with HSE06, 7 runs (287 to 289 atoms): 199 to 314 s each on one H200.", "relaxation with HSE06 (288 atoms): 38 s on one H200.", "relaxation with HSE06, 3 runs (287 atoms): 43 to 183 s each on one H100.", "single point with LAK, 6 runs (287 to 289 atoms): 785 to 1,474 s each on 32 vCPUs (AMD EPYC, Intel Xeon).", "survey of an interstitial's places with the learned potential PET-MAD, 2 runs (289 atoms): 107 to 185 s each on 16 vCPUs (AMD EPYC).", "single point with PBEsol, 5 runs (287 to 289 atoms): 450 to 1,137 s each on 32 vCPUs (AMD EPYC)."]}